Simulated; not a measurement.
{"formula": "Tl2PdI2Cl4", "space_group": "C2/m", "property": "spin–orbit splittings at the band edges", "method": {"name": "r²SCAN with spin–orbit coupling", "program": "dft", "known_error": "In our tests on 11 semiconductors with no atom heavier than tellurium, r²SCAN's split-off energies were typically 5% under the measured ones (in Carrier and Wei, arXiv:cond-mat/0403409), while its gaps are usually too narrow, and its spin splittings have had only one test against measurement (Sakano et al., arXiv:1205.3005)."}, "notes": ["The bands, and so the gap, were made self-consistent with spin–orbit coupling, with no atom moved.", "The crystal has an inversion, which with time reversal keeps every level twofold, so no band's spins are split.", "Coordinates of k are in the reciprocal axes of the conventional cell."], "caution": "The crystal's structure or ground state is in some doubt; see the notes after the results.", "values": {"r²SCAN_gap_without_the_coupling_eV": 0.6, "r²SCAN_gap_with_the_coupling_eV": 0.53, "valence_top_at": "near k = (0, 0.61, 0)", "conduction_bottom_at": "zone-boundary point k = (1, 0, −1)", "valence_spin_splitting_meV": 0, "valence_spin_splitting_coefficient_α_eV_Å": 0, "conduction_spin_splitting_meV": 0, "conduction_spin_splitting_coefficient_α_eV_Å": 0}, "structure": {"cell": {"a": 11.119, "b": 7.118, "c": 8.761, "beta": 129.89}, "sites": [["Tl", "4i", 0.2543, 0, 0.7687], ["Pd", "2a", 0, 0, 0], ["I", "4i", 0.3335, 0, 0.3678], ["Cl", "8j", 0.0362, 0.2315, 0.8475]], "relaxed_in": "r²SCAN+rVV10", "starting_structure": "a calculated one, made by putting other elements into a structure from the Materials Project or the Crystallography Open Database and relaxing it with the learned potential PET-OMat"}, "ground_state": {"method": "r²SCAN+rVV10", "program": "dft", "energy_above_hull_meV_per_atom": 15, "magnetic_order": "none"}, "notes_on_the_results": {"notes": ["Without the coupling, neither edge is a threefold level that lies clear of the other bands, so no split-off energy is given.", "The remaining notes are on the crystal's structure and ground state.", "The crystal's relaxation moved far from the starting structure.", "In our tests on compounds of Rh, Ir, Pd, Pt or Au with oxygen or a halogen, so narrow a gap in r²SCAN+rVV10 was typically 45 to 65% narrower than HSE06's, which may itself be too wide."]}, "run_times": {"this_property": ["r²SCAN single point, 2 runs (9 atoms): 9 s (32 k-points) and 20 s (160 k-points) on 4 vCPUs (Intel Xeon).", "r²SCAN single point with band energies (9 atoms, 100 k-points, bands at 141 k-points): 6 s on 16 vCPUs (AMD EPYC).", "r²SCAN single point with band energies (9 atoms, 100 k-points, bands at 14 k-points): 20 s on 4 vCPUs (Intel Xeon).", "r²SCAN+SOC single point with band energies (9 atoms, 63 k-points, with a search for the band edges over many further k-points): 15 s on 16 vCPUs (Intel Xeon).", "Together these used 8.9 vCPU-minutes."]}}